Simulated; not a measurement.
{"formula": "MgInCl3", "space_group": "Pnma", "property": "band gap", "method": {"name": "HSE06, without phonons or spin–orbit coupling, but for the values that name the coupling", "program": "dft", "known_error": "In our tests on 31 oxides and halides of Zn, Cd, Ga, In, Ge, Sn or Sb, HSE06's gap was nearly always narrower than the measured one, by 0.55 eV on average."}, "notes": ["HSE06's band edges were sought on its k-mesh, at points where the ground state's bands lie at or near their edges, and where its own levels pointed to a narrower gap. So a place that symmetry doesn't fix is usually taken from those bands, and is only rough.", "Coordinates of k are in the reciprocal axes of the conventional cell."], "values": {"band_gap_eV": 2.69, "gap_type": "direct", "valence_top_at": "near k = (0, 0.48, 0)", "conduction_bottom_at": "near k = (0, 0.48, 0)", "least_direct_gap_eV": 2.69, "band_gap_with_spin_orbit_eV": 2.67}, "structure": {"cell": {"a": 8.948, "b": 3.699, "c": 14.638}, "sites": [["Mg", "4c", 0.1602, 0.25, 0.0547], ["In", "4c", 0.4628, 0.25, 0.8242], ["Cl", "4c", 0.0233, 0.25, 0.9018], ["Cl", "4c", 0.177, 0.25, 0.5005], ["Cl", "4c", 0.2714, 0.25, 0.2065]], "relaxed_in": "r²SCAN+rVV10", "starting_structure": "a calculated one from the Alexandria database"}, "ground_state": {"method": "r²SCAN+rVV10", "program": "dft", "energy_above_hull_meV_per_atom": 0, "band_gap_eV": 2.25, "magnetic_order": "none"}, "notes_on_the_results": {"notes": ["The gap with spin–orbit coupling is HSE06's, less the 0.02 eV that the coupling takes from the gap in r²SCAN on this structure."]}, "run_times": {"this_property": ["HSE06 single point with band energies (20 atoms, 24 k-points, bands at 4 k-points): 26 s on 32 vCPUs (Intel Xeon).", "r²SCAN single point, 2 runs (20 atoms): 18 s (20 k-points) and 37 s (84 k-points) on 4 vCPUs (Intel Xeon).", "r²SCAN single point with band energies, 2 runs (20 atoms, 20 k-points): 16 s (bands at 41 k-points) and 18 s (bands at 93 k-points) on 16 vCPUs (Intel Xeon).", "r²SCAN single point with band energies, 2 runs (20 atoms, 20 k-points): 23 s (bands at 12 k-points) and 25 s (bands at 18 k-points) on 4 vCPUs (Intel Xeon).", "r²SCAN+SOC single point with band energies (20 atoms, 20 k-points, with a search for the band edges over many further k-points): 24 s on 16 vCPUs (Intel Xeon).", "Together these used 36 vCPU-minutes.", "Of these, the runs added for a study of the band edges with spin–orbit coupling (methods run: r²SCAN, r²SCAN+SOC) used 22 vCPU-minutes.", "A calculation may also rest on runs that weren't added for it."]}}